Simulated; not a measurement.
{"formula": "Sm2Te5", "space_group": "Cmcm", "property": "relaxed structure and formation energy", "method": {"name": "r²SCAN+rVV10", "program": "our DFT code", "known_error": "On layered crystals in our tests, it missed measured formation enthalpies by 0.08 eV per atom and volumes by 1.9% on average. Its competing phases and elements may have used one too. Put on one zero, their energies agreed within 0.13 meV per atom in nine of ten, but about one magnetic run in fifty ended in another state."}, "notes": ["The values with spin–orbit coupling rest on a further run, with no atom moved. All the others leave it out. In our tests on six compounds, our DFT code and VASP differed by 0.01 eV per atom on average in the coupling's effect on the formation energy. The coupling's change in the states at the Fermi level is from a coarse mesh of k-points, which in our tests left it up to 0.06 per eV per atom off.", "The hull is built from a list of measured and predicted phases of these elements, in the same method. Most of those were relaxed by a learned potential and then loosely by DFT, which in a few left the potential's cell as it was.", "The states at the Fermi level are averaged over about 0.1 eV.", "A label such as Sm1 counts that element's sites, in the structure's order.", "The formation energy is relative to rhombohedral Sm and trigonal Te.", "Our list of phases has no other structure of this formula, so none was compared.", "Sm is calculated as trivalent, with its 4f electrons held in the core, so their moment and levels are left out. Its PAW file is pslibrary's, regenerated with an added f projector that was set by agreement with VASP.", "Holding 4f in the core leaves false steps in formation energy from one lanthanide to the next. The energy above the hull mostly cancels these steps. A frozen 4f shell overstates the lanthanides' contraction.", "Its values with spin–orbit coupling are our DFT code's without it, plus the changes that VASP finds in r²SCAN, since our DFT code can't add it with our PAW files that hold 4f electrons in the core."], "values": {"formation_energy_eV_per_atom": -1.286, "energy_above_hull_meV_per_atom": 1, "band_gap_eV": 0.0, "states_at_fermi_level_per_eV_per_atom": 0.16, "unenhanced_sommerfeld_coefficient_mJ_per_K2_per_mol_of_atoms": 0.38, "density_g_per_cm3": 7.34, "volume_Å3_per_atom": 30.32, "magnetic_order_without_4f_moments": "none", "formation_energy_with_spin_orbit_eV_per_atom": -1.274, "band_gap_with_spin_orbit_eV": 0.0, "states_at_fermi_level_with_spin_orbit_per_eV_per_atom": 0.17, "dimensions_of_bonding": 2, "is_polar": false, "nearest_neighbours_Å": {"Te–Te": 3.1, "Sm–Te": 3.2}, "neighbours": {"Sm1 and Sm2": "9 Te at 3.20 to 3.34 Å", "Te1 and Te2": "5 Sm at 3.20 to 3.28 Å", "Te3 and Te5": "4 Te at 3.10 Å and 2 Sm at 3.32 Å", "Te4": "4 Te at 3.10 Å and 4 Sm (2 at 3.33 and 2 at 3.34 Å)"}, "lowest_mixture_of_other_formulas": [{"formula": "SmTe3", "space_group": "Cmcm", "share_of_atoms": 0.623, "formation_energy_eV_per_atom": -1.144, "structure_is_from": "the Materials Project"}, {"formula": "Sm10Te19", "space_group": "P4_2/n", "share_of_atoms": 0.377, "formation_energy_eV_per_atom": -1.522, "structure_is_by_analogy": true}], "energy_above_that_mixture_meV_per_atom": 1}, "structure": {"cell": {"a": 4.41, "b": 44.126, "c": 4.364}, "sites": [["Sm", "4c", 0, 0.0989, 0.25], ["Sm", "4c", 0, 0.3069, 0.25], ["Te", "4c", 0, 0.1733, 0.25], ["Te", "4c", 0, 0.3793, 0.25], ["Te", "4c", 0, 0.5426, 0.25], ["Te", "4c", 0, 0.7501, 0.25], ["Te", "4c", 0, 0.9576, 0.25]], "relaxed_in": "r²SCAN+rVV10", "before_relaxation": {"source": "a calculated one from the Materials Project", "space_group": "Cmcm", "cell": {"a": 4.415, "b": 44.26, "c": 4.417}, "sites": [["Sm", "4c", 0, 0.0983, 0.25], ["Sm", "4c", 0, 0.3067, 0.25], ["Te", "4c", 0, 0.1729, 0.25], ["Te", "4c", 0, 0.3798, 0.25], ["Te", "4c", 0, 0.5425, 0.25], ["Te", "4c", 0, 0.7499, 0.25], ["Te", "4c", 0, 0.958, 0.25]]}}, "notes_on_the_results": {"notes": ["DFT reaches this structure both by itself and after a learned potential has taken the relaxation's first steps. No distortion of lower symmetry was looked for, except any that an order of spins or orbitals brings, so the crystal may be unstable against one.", "Through its 9 Te, Sm1 shares faces with 4 Sm, edges with 4 Sm, and corners with 4 Sm. Through its 9 Te, Sm2 shares faces with 4 Sm, edges with 8 Sm, and corners with 4 Sm.", "The strongest bonds, judged by their lengths, form layers, and the shortest contact between those is Te–Te at 4.33 Å.", "No lower state came from starting with parallel spins."]}, "run_times": {"relaxation_and_ground_state": ["The learned potential PET-OMat, first guess at the structure, which DFT may not use (14 atoms): 8 s on 4 vCPUs (Intel Xeon).", "Our DFT code, r²SCAN+rVV10 single point, 4 runs (14 atoms): from 11 s to 16 s (both of those: 120 k-points, spin-polarised, light settings) on 16 vCPUs (AMD EPYC), summing to 53 s.", "Our DFT code, r²SCAN+rVV10 single point (14 atoms, 25 k-points, spin-polarised): 76 s on 4 vCPUs (AMD EPYC).", "Our DFT code, r²SCAN+rVV10 relaxation, 4 runs (14 atoms): from 14 s (72 k-points, 4 steps) to 65 s (495 k-points, 6 steps) on 16 vCPUs (AMD EPYC), summing to 2.1 min.", "Our DFT code, r²SCAN+rVV10 single point with band energies (14 atoms, 108 k-points, bands at 120 k-points): 31 s on 16 vCPUs (AMD EPYC)."]}}